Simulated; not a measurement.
{"formula": "Rh2VGa", "space_group": "P4/mmm", "property": "magnetic moments under pressure", "method": {"name": "r²SCAN, from cells of slightly less and more volume with the shape and atoms relaxed, at 0 K", "program": "dft", "known_error": "In our tests of r²SCAN on three strongly magnetic metals, the net moment's fall with pressure was within 12% of the measured one in two of them, but three times too small in YFe₂, and in 29 crystals whose d ln m/d ln V was 1 or more, another meta-GGA found no magnetic order in half, and typically differed by a factor of two in the rest."}, "notes": ["The remaining notes are on the crystal's structure and ground state.", "A non-collinear magnetic order, of which none was calculated, may be lower.", "r²SCAN can give a metal moments that are too large, or that the real one lacks, and can choose the wrong order."], "caution": "The crystal's structure or ground state is in some doubt; see the notes after the results.", "values": {"log_moment_slope_with_log_volume": 3.74, "hydrostatic_bulk_modulus_GPa": 219}, "structure": {"cell": {"a": 2.828, "c": 6.782}, "sites": [["Rh", "2g", 0, 0, 0.2554], ["V", "1c", 0.5, 0.5, 0], ["Ga", "1d", 0.5, 0.5, 0.5]], "relaxed_in": "r²SCAN", "starting_structure": "a calculated one from the Alexandria database"}, "ground_state": {"method": "r²SCAN", "program": "dft", "energy_above_hull_meV_per_atom": 27, "magnetic_order": "antiferromagnetic"}, "notes_on_the_results": {"notes": ["With 2% less and more volume (steps of 0.02 in ln V), and the shape and atoms relaxed, in the same magnetic order, the pressure changes by +4.60 and −4.16 GPa, which is a bulk modulus of 219 GPa. Each 1% of volume changes a by 0.35% and c by 0.29%.", "The integral of the spin density's size, which is 0.31 μB per atom, changes by −7.45% when squeezed and by +7.52% when stretched, so d ln m/d ln V is 3.74.", "The remaining notes are on the crystal's structure and ground state.", "The crystal lies 27 meV per atom above another structure of this formula, one from OQMD in space group I4/mmm.", "In its magnetic order, a distortion shifts atoms by up to 0.04 Å, which is averaged out in the structure that is given."]}, "run_times": {"this_property": ["r²SCAN relaxation in a fixed cell, 6 runs (16 atoms, 400 k-points, spin-polarised): from 57 s (2 steps) to 1.8 min (5 steps) on 16 vCPUs (Intel Xeon), summing to 8.2 min."]}}